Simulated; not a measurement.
{"formula": "Na3AgO2", "space_group": "Ibam", "property": "lattice thermal conductivity", "of": {"temperature_K": 300}, "method": {"name": "the phonons' Boltzmann equation with three-phonon, four-phonon and isotope scattering, and wave-like tunnelling between branches, on forces from r²SCAN", "program": "The DFT code, phono3py 4.13 and FourPhonon 1.3, with our own scripts for the force constants", "known_error": "In our test of r²SCAN near 300 K on 44 crystals that are bonded in three dimensions, it lay typically 13% above single crystals' measured values and 50% above polycrystals', and one in ten was off by a factor of 2."}, "notes": ["The conductivity is a mean over directions, for the perfect lattice as it is at 0 K, whether or not that survives to this temperature.", "The force constants were fitted to the forces in 118 randomly displaced supercells, with Born charges found by perturbation theory with r²SCAN.", "The strongest bonds set the cubic forces' share, which says little of a loosely held atom.", "The carriers' medians are weighted by the heat that each mode carries, and that of the free path needn't be the product of the other two. These medians follow whichever modes still carry the heat, so more scattering can raise them.", "Branches are counted from the lowest at each wavevector.", "The phonons' mesh has 810 wavevectors, and a listed mode's share of the heat is that of all its equivalent wavevectors together. The modes nearest Γ also stand for the longer waves that the mesh misses, so their shares, and those of the lowest frequencies, depend on the mesh.", "Tunnelling between branches is in the conductivity, and is left out of the shares of the heat and of the medians.", "An element's sites are numbered in the order in which the structure lists them.", "Wavevectors q are in the reciprocal axes of the conventional cell. After ≡ comes the shortest equivalent one.", "The remaining notes are on the crystal's structure and ground state.", "r²SCAN puts Cu's and Ag's filled d levels too high, so such a compound's gap is typically 0.8 to 1.5 eV too narrow, and can close."], "caution": "The crystal's structure or ground state is in some doubt; see the notes after the results.", "values": {"conductivity_W_per_m_K": 4.3, "conductivity_by_axis_W_per_m_K": {"a": 4.7, "b": 3.6, "c": 4.8}, "isotopically_pure_conductivity_W_per_m_K": 4.4, "conductivity_in_100_nm_grains_W_per_m_K": 3.2, "conductivity_by_axis_within_one_100_nm_grain_W_per_m_K": {"a": 3.5, "b": 2.5, "c": 3.7}, "frequency_below_which_heat_is_carried_in_100_nm_grains_cm-1": {"50%": 69, "90%": 228}, "percent_of_heat_by_the_lowest_three_branches_in_100_nm_grains": 65, "lattice_thermal_diffusivity_mm2_per_s": 1.7, "isochoric_heat_capacity_MJ_per_m3_K": 2.54, "heat_carriers": {"median_free_path_nm": 26, "median_speed_km_per_s": 2.5, "median_lifetime_ps": 10, "percent_of_heat_capacity_that_carries_half_the_heat": 1.2}, "frequency_below_which_heat_is_carried_cm-1": {"50%": 60, "90%": 212}, "percent_of_heat_by_frequency_cm-1": {"0 to 50": 39, "50 to 75": 28, "75 to 100": 8, "100 to 125": 2, "125 to 150": 2, "150 to 175": 4, "175 to 200": 4, "200 to 225": 5, "225 to 250": 4, "over 250": 4}, "percent_of_heat_by_branch": {"1": 19, "2": 31, "3": 23, "4": 1, "5": 1, "6": 1, "7 to 36": 24}, "modes_that_carry_the_most_heat": [{"branch": 3, "at": "q = (1/9, 0, 0)", "equivalent_wavevectors": 2, "frequency_cm-1": 35, "speed_km_per_s": 4.9, "lifetime_ps": 43, "percent_of_heat": 3.0}, {"branch": 3, "at": "q = (0, 1/5, 0)", "equivalent_wavevectors": 2, "frequency_cm-1": 32, "speed_km_per_s": 5.1, "lifetime_ps": 35, "percent_of_heat": 2.3}, {"branch": 2, "at": "q = (0, 1/5, 1/9)", "equivalent_wavevectors": 4, "frequency_cm-1": 26, "speed_km_per_s": 2.9, "lifetime_ps": 60, "percent_of_heat": 2.3}, {"branch": 2, "at": "q = (1/9, 0, 1/9)", "equivalent_wavevectors": 4, "frequency_cm-1": 28, "speed_km_per_s": 2.9, "lifetime_ps": 53, "percent_of_heat": 2.1}, {"branch": 3, "at": "q = (0, 0, 1/9)", "equivalent_wavevectors": 2, "frequency_cm-1": 31, "speed_km_per_s": 4.8, "lifetime_ps": 34, "percent_of_heat": 2.0}, {"branch": 2, "at": "q = (1/9, 1/5, 1/9)", "equivalent_wavevectors": 8, "frequency_cm-1": 32, "speed_km_per_s": 2.8, "lifetime_ps": 28, "percent_of_heat": 1.8}, {"branch": 1, "at": "q = (1/9, 1/5, 1/9)", "equivalent_wavevectors": 8, "frequency_cm-1": 31, "speed_km_per_s": 2.8, "lifetime_ps": 26, "percent_of_heat": 1.7}, {"branch": 2, "at": "q = (1/9, 1/5, 0)", "equivalent_wavevectors": 4, "frequency_cm-1": 27, "speed_km_per_s": 2.9, "lifetime_ps": 41, "percent_of_heat": 1.6}], "heat_capacity_weighted_anharmonic_linewidth_percent_of_frequency": 3.6, "cubic_forces_at_classical_thermal_displacements_percent_of_harmonic": 24, "four_phonon_percent_of_heat_carrying_phonons_scattering": 8, "tunnelling_percent_of_conductivity": 8}, "structure": {"cell": {"a": 5.432, "b": 10.843, "c": 5.882}, "sites": [["Na", "4a", 0, 0, 0.25], ["Na", "8g", 0, 0.2604, 0.25], ["Ag", "4d", 0.5, 0, 0], ["O", "8j", 0.2258, 0.1353, 0]], "relaxed_in": "r²SCAN", "starting_structure": "a measured one from the Crystallography Open Database"}, "ground_state": {"method": "r²SCAN", "program": "dft", "energy_above_hull_meV_per_atom": 0, "magnetic_order": "none"}, "notes_on_the_results": {"notes": ["The conductivity would be 8% higher without four-phonon scattering, and unchanged in the relaxation-time approximation.", "Our own correction for the longest sound waves, which phono3py's mesh samples poorly, gives 11% of the conductivity.", "The grains' walls are taken to scatter every phonon. The conductivity in grains includes 0.33 W/(m K) of tunnelling, which was calculated again with the walls' scattering added to the modes' widths. The values by axis within one grain include tunnelling.", "Tunnelling isn't calculated again for the mean values without four-phonon scattering and with one isotope of each element, but is held at 0.33 W/(m K).", "By the fitted force constants, the lowest optical mode at Γ is 100 cm⁻¹, with 81% of its kinetic energy on Ag and 14% on Na (14% on Na2); and the lowest mode of the waves that double the cell, at the zone-boundary point q = (0, 0, 1) ≡ (0, 1, 0), is 64 cm⁻¹, moving the atoms mostly along a, with 79% of its kinetic energy on Ag and 15% on Na (14% on Na1). A mode can be low because its atoms are heavy, so these shares needn't show which atom is held most loosely.", "A separate calculation of its harmonic spectrum, by frozen waves, found no imaginary mode at its own wavevectors.", "The remaining notes are on the crystal's structure and ground state.", "Learned potentials relaxed some other structures of this formula and put them higher, and DFT didn't calculate them, so one may still be lower."]}, "run_times": {"this_property": ["Drawing of randomly displaced supercells: 2 s on 4 vCPUs (AMD EPYC).", "r²SCAN single point, 92 runs: from 7 s (36 atoms, 18 k-points) to 18 s (60 atoms, 12 k-points) on 16 vCPUs (AMD EPYC), summing to 18 min.", "r²SCAN single point, 30 runs: from 12 s (36 atoms, 9 k-points) to 23 s (48 atoms, 2×2×2 k-mesh) on 4 vCPUs (AMD EPYC), summing to 8.7 min.", "r²SCAN DFPT permittivity and Born charges with their ground state (12 atoms, 96 k-points, further k-points of its own for the field's response): 19 s on 16 vCPUs (AMD EPYC).", "phono3py and FourPhonon, phonon Boltzmann transport with three-phonon scattering and randomly sampled four-phonon processes, after a fit of force constants to given forces (12 atoms, 810 three-phonon q-points): 5.2 min on 16 vCPUs (AMD EPYC).", "Together these used 6.9 vCPU-hours."]}}